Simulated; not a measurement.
{"material": "rutile TiO₂ with 2 La for Ti and 2 F for O in 8 formula units, in the lowest arrangement found, stress-free", "wanted": "its permittivity, soft modes and gap, as a capacitor's dielectric", "series": ["rutile TiO₂ with 2 M for Ti and 2 F for O in 8 formula units, in the lowest arrangement found, stress-free: M changes", "rutile TiO₂ with 2 La for Ti in 8 formula units, made neutral, in the lowest arrangement found, stress-free: what makes it neutral changes", "rutile TiO₂ with n times 1 La for Ti and 1 F for O, in the lowest arrangement found, stress-free: the share changes"], "method": "Plane-wave PAW DFT in VASP 6.6.1 (a patched build, r10 and r13), at 0 K and without spin, in a neutral periodic cell, Ti₆La₂O₁₄F₂. It has a cutoff of 600 eV, mostly the GW potentials, a correction for Pulay stress, and 16 k-points, moved a quarter of a step off Γ. The learned potential PET-MAD relaxed all 96 distinct arrangements of the added and missing atoms. It then searched for distortions from 222 shaken starts, and PBEsol relaxed its lowest 7 minima and went on from the lowest. The arrangements had two searches, of which the second and longer favoured symmetric ones, and replaced the first only if PBEsol put it 3 meV per formula unit lower. Each functional relaxed the atoms and the lattice itself, and went on downhill wherever a vibration at Γ was unstable, alone or with a strain, whose stiffness was taken from the learned potential. So only distortions with this cell's period were tried. PBEsol had put another form of the rutile cell, with 2.3% less volume, within 12 meV per formula unit of its own, so r²SCAN+rVV10 and the LDA then relaxed it too. Since the functionals then had different forms of the rutile cell, r²SCAN+rVV10, PBEsol and the LDA each relaxed another functional's form too. That gave no minimum of this phase over 0.5 meV per formula unit below the one that each functional already had, which may be such a form itself. Each functional's values are for the lowest minimum of this phase that it reached, to within 0.5 meV per formula unit, and any force constants that it takes from PBEsol are for PBEsol's own relaxation of that form or of its start. Force constants are by central differences: along all 69 directions in PBEsol, and along the soft and polar ones (17 in r²SCAN+rVV10 and 18 in the LDA) in the others, with PBEsol's between the rest. Optical permittivities and Born charges are by perturbation theory, which VASP doesn't have for meta-GGAs. So each permittivity that is labelled r²SCAN+rVV10 has that functional's structure and forces, but PBEsol's optical part and Born charges on that structure. For fields of 1 MV/cm, the atoms are relaxed at fixed strain under the field's forces on their zero-field Born charges, with the symmetry that the field leaves. Gaps are on a finer mesh through Γ. A hybrid's is for the r²SCAN+rVV10 structure, as PBEsol's gap there plus the hybrid's change from it on a coarse mesh. The dielectric-dependent hybrid is PBE0 with its share of exact exchange set to 1 over PBEsol's mean optical permittivity there.", "definitions": "Permittivities are relative and at fixed strain, for one domain with classical ions at 0 K, and have no part from moving walls, hopping defects or carriers. a, b and c are the conventional axes of the ideal rutile structure, as this cell deforms them. Where it shears them, values along a, b and c are along the three perpendicular directions that lie nearest to them. A mean is a third of the trace. A numerical range is for every force constant being 0.1 eV/Å² stiffer or softer, and a permittivity is given as over a value where a direction that carries a dipole is too flat to resolve. The permittivity between two fields is the change in electric displacement over the change in field, each applied to the relaxed cell. An axis's soft mode is the lowest transverse vibration that gives at least a tenth of the ions' permittivity along it, or else the one that gives most. Where several give about a tenth, a slight change in the forces can change which that is. A negative frequency is an imaginary one. A polar distortion is one that allows a polarisation which the ions on their ideal sites wouldn't, and may be only a dopant's off-centring. Shifts are from the nearest ideal sites, less the anions' mean shift. Their polarisation has no part from the electrons, and includes that of the atoms that move around a dopant or vacancy, which isn't ferroelectricity. Space groups hold within 0.012 Å, and coordinations are Hoppe's effective ones. A cell's framework is the bonds of the cations on Ti's sites, up to 1.3 times each one's mean length. The cell counts as its phase while it keeps most of the ideal framework's bonds, gains few others, and keeps roughly its shape, so it may be tilted, distorted, or rebuilt around a dopant.", "known_errors": ["Against measurements, where the first method is judged by marks that were set beforehand. In these checks alone, a cell with any polar distortion counts as having a 1/ε of 0, since none of the measured crystals is ferroelectric.", "1/ε of rutile, anatase, SnO₂ and GeO₂ at room temperature, in r²SCAN+rVV10, PBEsol and the LDA: 7 values are off by a mean 27%, 31% and 21%, or with signs −23%, −31% and −19% (mark 20%). That misses.", "1/ε of rutile, titanates and BaZrO₃ under 50 K, in r²SCAN+rVV10, PBEsol and the LDA: 6 values are off by a mean 32%, 49% and 31%, or with signs −27%, −49% and −2.7% (mark 20%). That misses.", "1/ε between undoped oxides or their axes, in r²SCAN+rVV10, PBEsol and the LDA: 20 changes are off by 23%, 24% and 26% of their mean size (mark 50%); the sign is right in 20, 20 and 20 of 20 (mark 80%). That passes. Scored again afterwards, with each polar cell's own permittivity: 20 changes are off by 24%, 26% and 26% of their mean size; the sign is right in 20, 19 and 20 of 20.", "1/ε with doping or alloying, in rutile, perovskites and MgO, where Al in rutile has only a sign, in r²SCAN+rVV10, PBEsol and the LDA: 7 changes are off by 132%, 122% and 136% of their mean size (mark 50%); the sign is right in 8, 5 and 7 of 10 (mark 80%). That misses. Scored again afterwards, with each polar cell's own permittivity: 7 changes are off by 62%, 72% and 63% of their mean size; the sign is right in 8, 6 and 7 of 10.", "SrTiO₃'s permittivity between ±1 MV/cm at room temperature, from a fit that is probably extrapolated, and which of two directions in rutile a field lowers more, in r²SCAN+rVV10, PBEsol and the LDA: 1 value is off by 39%, 54% and 17%, or with signs 39%, 54% and 17% (mark 30%); the sign is right in 1, 1 and 1 of 1 (mark 100%). That misses.", "Undoped oxides' soft modes at room temperature, in r²SCAN+rVV10, PBEsol and the LDA: 11 values are off by a mean 17%, 27% and 15%, or with signs −14%, −27% and −9% (mark 15%). That misses.", "Undoped oxides' lattice constants at room temperature, in r²SCAN+rVV10, PBEsol and the LDA: 12 values are off by a mean 0.2%, 0.3% and 1.2%, or with signs −0.2%, −0.3% and −1.2% (mark 0.5%). That passes.", "Undoped oxides' optical permittivity, which for the first method is PBEsol's on its structure, in r²SCAN+rVV10, PBEsol and the LDA: 7 values are off by a mean 15%, 16% and 15%, or with signs 15%, 16% and 15% (mark 10%). That misses.", "Undoped oxides' gaps, mostly optical ones, in HSE06, the dielectric-dependent hybrid, r²SCAN+rVV10, PBEsol and the LDA: 18 values are off by a mean 8%, 6%, 29%, 42% and 40%, or with signs −2.6%, 3.0%, −29%, −42% and −40% (mark 10%); 11 changes are off by 38%, 20%, 38%, 48% and 43% of their mean size (mark 50%); the sign is right in 10, 11, 10, 9 and 10 of 11 (mark 80%). That passes.", "Undoped rutile TiO₂ is much too soft here. Its permittivity in r²SCAN+rVV10 is about 270 along a and 440 along c, against a measured 90 and 167 at room temperature, and 115 and 251 at 4 K (Samara and Peercy). So it probably turns polar too readily with strain or dopants. In PBEsol even the stress-free crystal distorts, by its vibration at (½, ½, ¼), which the real one doesn't.", "A ferroelectric cell's permittivity is that of one frozen domain. So a dopant or strain that makes it more polar can lower it here, and yet raise it at room temperature, by bringing the Curie point nearer. No such permittivity has a check against measurements.", "A finer k-mesh moved a soft mode's force constant by up to 0.1 eV/Å² in rutile, anatase and SrTiO₃, which is about 3% of a permittivity of 100, and 30% of one of 1,000. Equivalent axes can differ by as much. Four cases were repeated whole on finer meshes, which moved their gaps by under 1%.", "In the first 63 repeats in Quantum ESPRESSO, with other potentials, PBEsol's 1/ε differed by a median 3%. Soft crystals differed more: KTaO₃'s permittivity was about 330 here and 2,500 there, and BaO's 109 and 75.", "A doped cell is one arrangement, and not an average over them. So the arrangement, and the cell's shape, can decide the sign of a change, and of a trend with the share.", "The learned potential slightly favours polar forms. Of the first 135 cells that were searched again from another seed, two ended lower, by 1 and 4 meV per formula unit. "], "doubts": ["Some of these results are doubtful; see the notes after them."], "static_permittivity_along_a_b_c": {"r²SCAN+rVV10": [25.9, 26.7, 24.2], "PBEsol": [28.3, 29.2, 46.3], "LDA": [24.8, 25.5, 39.6]}, "mean_static_permittivity": {"r²SCAN+rVV10": 25.6, "PBEsol": 34.6, "LDA": 30.0}, "principal_static_permittivities": {"r²SCAN+rVV10": [14.7, 24.1, 38.1], "PBEsol": [13.3, 43.9, 46.6], "LDA": [12.9, 37.3, 39.7]}, "optical_permittivity_along_a_b_c": {"PBEsol on the r²SCAN+rVV10 structure": [4.8, 4.96, 5.35], "PBEsol": [4.79, 4.98, 5.5], "LDA": [4.86, 5.06, 5.58]}, "along each form's most polarisable axis (b in r²SCAN+rVV10; c in PBEsol and the LDA, by PBEsol's values)": {"static_permittivity's_numerical_range": {"r²SCAN+rVV10": [26.2, 27.4], "PBEsol": [45.2, 47.5], "LDA": [38.9, 40.4]}, "permittivity_between_fields_of_±1_MV_per_cm": {"r²SCAN+rVV10": 26.7, "PBEsol": 46.3, "LDA": 39.4}, "polarisation_gained_in_each_field_uC_per_cm2": {"r²SCAN+rVV10": [2.24, 2.31], "PBEsol": [4.06, 3.96], "LDA": [3.43, 3.37]}, "energy_stored_in_each_field_J_per_cm3": {"r²SCAN+rVV10": [1.11, 1.15], "PBEsol": [2.04, 1.97], "LDA": [1.71, 1.67]}}, "soft_mode_along_a_b_c_per_cm": {"r²SCAN+rVV10": [163, 163, 222], "PBEsol": [160, 160, 130], "LDA": [162, 224, 128]}, "its_share_of_the_ions'_permittivity": {"r²SCAN+rVV10": [0.24, 0.14, 0.16], "PBEsol": [0.13, 0.14, 0.18], "LDA": [0.07, 0.18, 0.11]}, "the_cell's_lowest_and_highest_optical_vibration_per_cm": {"PBEsol": [91, 797]}, "gap_eV": {"r²SCAN+rVV10": 3.08, "PBEsol": 2.72, "LDA": 2.7, "HSE06": 4.27, "dielectric-dependent hybrid": 4.52}, "dielectric-dependent_hybrid's_share_of_exact_exchange": 0.198, "space_group": {"r²SCAN+rVV10": "P1, whose arrangement is itself polar", "PBEsol": "P1, whose arrangement is itself polar", "LDA": "P1, whose arrangement is itself polar"}, "a_b_c_A": {"r²SCAN+rVV10": [4.821, 5.039, 3.182], "PBEsol": [5.22, 5.199, 2.97], "LDA": [5.148, 5.151, 2.948]}, "angles_deg": {"r²SCAN+rVV10": [85.3, 95.3, 98.8], "PBEsol": [92.3, 88.5, 104.1], "LDA": [92.9, 88.1, 103.9]}, "volume_per_formula_unit_A3": {"r²SCAN+rVV10": 37.94, "PBEsol": 39.04, "LDA": 37.88}, "mean_polar_shift_of_Ti_along_a_b_c_A": {"r²SCAN+rVV10": [-0.032, 0.033, 0.143], "PBEsol": [0.006, 0.033, -0.019], "LDA": [0.004, 0.031, -0.018]}, "polarisation_of_the_ions'_shifts_by_formal_charges_uC_per_cm2": {"r²SCAN+rVV10": 19.2, "PBEsol": 6.3, "LDA": 6.4}, "what_explains_them_in_r²SCAN+rVV10": {"by_element": {"La": {"mean_bond_A": 2.44, "shortest_bond_A": 2.322, "coordination": 6.8, "largest_shift_A": 0.65, "mean_PBEsol_born_charge_along_a_b_c_e": [4.27, 4.41, 4.76]}, "Ti": {"mean_bond_A": 1.892, "shortest_bond_A": 1.741, "coordination": 4.8, "largest_shift_A": 0.77, "mean_PBEsol_born_charge_along_a_b_c_e": [4.58, 4.8, 5.47]}, "O": {"largest_shift_A": 0.91, "mean_PBEsol_born_charge_along_a_b_c_e": [-2.36, -2.46, -2.79]}, "F": {"largest_shift_A": 0.26, "mean_PBEsol_born_charge_along_a_b_c_e": [-1.48, -1.61, -1.62]}}, "framework's_bonds": {"ideal": 48, "lost": 4, "new": 4}, "valence_edge": {"over_the_mean_potential_at_the_oxygen_cores_eV": 122.28, "elements'_shares": {"O": 0.95}}, "conduction_edge": {"over_the_mean_potential_at_the_oxygen_cores_eV": 125.35, "elements'_shares": {"Ti": 0.93, "O": 0.06}}}, "changes": {"from": "rutile TiO₂, stress-free", "1000 over the mean static permittivity": {"r²SCAN+rVV10": 35.9, "PBEsol": 26.8, "LDA": 29.3, "methods_agree_on_the_sign": "yes"}, "the permittivity between fields of ±1 MV/cm along the most polarisable axis": {"r²SCAN+rVV10": -277.3, "PBEsol": -368.7, "LDA": -232.6, "methods_agree_on_the_sign": "yes"}, "the gap, in eV": {"r²SCAN+rVV10": 0.87, "PBEsol": 0.85, "LDA": 0.86, "HSE06": 0.87, "dielectric-dependent hybrid": 1.52, "methods_agree_on_the_sign": "yes"}}, "r²SCAN+rVV10_structure": {"cell_A": [[4.43, 4.642, -0.024], [5.172, -5.4, -0.423], [-4.525, 0.131, -6.129]], "fractional_positions": {"La": "0.3727 0.8326 0.8109; 0.1290 0.6633 0.1943", "Ti": "0.8619 0.2758 0.7258; 0.2577 0.2478 0.5003; 0.6500 0.2295 0.2736; 0.0159 0.0217 0.0165; 0.6940 0.7632 0.4489; 0.4723 0.3924 0.9369", "O": "0.3588 0.1515 0.7131; 0.3838 0.5030 0.7478; 0.4690 0.7239 0.5163; 0.1243 0.9994 0.2769; 0.1702 0.4032 0.9317; 0.8526 0.0290 0.7150; 0.0010 0.7719 0.8779; 0.5602 0.2559 0.4961; 0.9454 0.2638 0.5024; 0.6445 0.4651 0.2532; 0.3297 0.1086 0.0699; 0.7299 0.0701 0.0585; 0.5393 0.7918 0.2190; 0.7755 0.4232 0.9367", "F": "0.0200 0.7560 0.4891; 0.1423 0.3572 0.2892"}}, "notes_on_the_results": {"doubts": ["The rutile cell ends in another form in r²SCAN+rVV10 than in PBEsol and the LDA, so their values are for different structures, in which some distances differ by about 0.9 Å or more, even at one volume.", "The rutile cell is partly rebuilt, since in r²SCAN+rVV10 its framework has 4 bonds that the ideal phase lacks.", "The rutile cell is partly rebuilt, since in PBEsol and the LDA its framework has 2 bonds that the ideal phase lacks.", "The functionals differ more than twofold on the polarisation of its ions' shifts, so their static permittivities are for different states."]}, "run_times": ["a search with the learned potential PET-MAD, 3 runs (24 atoms): 269 to 399 s each on 16 vCPUs (AMD EPYC).", "a search with the learned potential PET-MAD, 3 runs (24 atoms): 179 to 322 s each on 32 vCPUs (AMD EPYC, Intel Xeon).", "PBEsol relaxation in VASP, 19 runs (24 atoms): 97 to 787 s each on 16 vCPUs (AMD EPYC, Intel Xeon).", "PBEsol forces on displaced atoms in VASP, 27 runs (24 atoms): 729 to 1,881 s each on 16 vCPUs (AMD EPYC, Intel Xeon).", "r²SCAN+rVV10 relaxation in VASP, 8 runs (24 atoms): 475 to 1,687 s each on 16 vCPUs (AMD EPYC, Intel Xeon).", "PBEsol permittivity and Born charges by perturbation theory in VASP, 4 runs (24 atoms): 804 to 2,073 s each on 16 vCPUs (AMD EPYC).", "r²SCAN+rVV10 forces on displaced atoms in VASP, 22 runs (24 atoms): 659 to 1,772 s each on 16 vCPUs (AMD EPYC, Intel Xeon).", "LDA relaxation in VASP, 5 runs (24 atoms): 171 to 657 s each on 16 vCPUs (AMD EPYC, Intel Xeon).", "LDA forces on displaced atoms in VASP, 6 runs (24 atoms): 232 to 1,478 s each on 16 vCPUs (AMD EPYC).", "r²SCAN+rVV10 relaxation under constant forces in VASP, 2 runs (24 atoms): 1,372 to 1,418 s each on 16 vCPUs (AMD EPYC, Intel Xeon).", "r²SCAN+rVV10 levels on a fine mesh in VASP (24 atoms): 506 s on 16 vCPUs (Intel Xeon).", "PBEsol relaxation under constant forces in VASP, 2 runs (24 atoms): 397 to 404 s each on 16 vCPUs (AMD EPYC).", "PBEsol levels on a fine mesh in VASP, 5 runs (24 atoms): 228 to 438 s each on 16 vCPUs (AMD EPYC, Intel Xeon).", "LDA permittivity and Born charges by perturbation theory in VASP (24 atoms): 1,648 s on 16 vCPUs (AMD EPYC).", "LDA relaxation under constant forces in VASP, 2 runs (24 atoms): 426 to 427 s each on 16 vCPUs (AMD EPYC).", "LDA levels on a fine mesh in VASP (24 atoms): 356 s on 16 vCPUs (AMD EPYC).", "HSE06 single point in VASP, 4 runs (24 atoms): 556 to 983 s each on 32 vCPUs (AMD EPYC).", "dielectric-dependent hybrid single point in VASP (24 atoms): 719 s on 32 vCPUs (AMD EPYC)."]}